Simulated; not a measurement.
{"formula": "Ti4SnN2Se", "space_group": "P-6m2", "property": "electric field gradients and quadrupole couplings", "method": {"name": "r²SCAN", "program": "dft", "known_error": "In our tests on 74 crystals, 83 quadrupole couplings of various elements lay typically 10% from the measured ones, and within 25% four times in five, though small ones can be far off."}, "notes": ["The gradients are for atoms at rest. Vzz is the tensor's principal value of largest size. A coupling is the size of eQVzz/h, for the isotope's tabulated quadrupole moment Q (Stone, IAEA, INDC(NDS)-0833, 2021). A site's number counts its element's sites in the structure's order.", "Spin–orbit coupling is left out, which can move the gradients at and beside Sn. In our tests it moved some heavy elements' by next to nothing, and Bi's in Bi₂Se₃ by over half."], "caution": "Some of these results are doubtful; see the notes after them.", "values": {"sites": {"Ti1": {"Vzz_1e21_V_per_m2": 1.49, "asymmetry": 0.0, "isotope": "49Ti", "quadrupole_coupling_size_MHz": 8.91, "highest_NQR_line_MHz": 1.91}, "Ti2": {"Vzz_1e21_V_per_m2": 1.75, "asymmetry": 0.0, "isotope": "49Ti", "quadrupole_coupling_size_MHz": 10.5, "highest_NQR_line_MHz": 2.24}, "Sn": {"Vzz_1e21_V_per_m2": -28.5, "asymmetry": 0.0}, "N": {"Vzz_1e21_V_per_m2": -0.28, "asymmetry": 0.0, "Vzz_axis": "along c", "isotope": "14N", "quadrupole_coupling_size_MHz": 0.139, "highest_NQR_line_MHz": 0.104}, "Se": {"Vzz_1e21_V_per_m2": 7.58, "asymmetry": 0.0}}}, "structure": {"cell": {"a": 3.212, "c": 12.379}, "sites": [["Ti", "2g", 0, 0, 0.3509], ["Ti", "2h", "1/3", "2/3", 0.1858], ["Sn", "1a", 0, 0, 0], ["N", "2i", "2/3", "1/3", 0.2675], ["Se", "1d", "1/3", "2/3", 0.5]], "relaxed_in": "r²SCAN", "starting_structure": "a calculated one from the Open Quantum Materials Database"}, "ground_state": {"method": "r²SCAN", "program": "dft", "energy_above_hull_meV_per_atom": 43, "magnetic_order": "none"}, "notes_on_the_results": {"notes": ["By Löwdin's projections, N's p orbital along the axis of Vzz holds 1.44 electrons, and the two across it 1.41 each on average. These counts move charge from anions to cations, so they compare only between sites with like neighbours, and to about 0.03 electron. In our tests an imbalance of under 0.2 electron followed the gradient poorly.", "At Ti1, Ti2, Sn and Se, a coarser mesh of k-points may change the gradient by up to a quarter, or by 0.04 × 10²¹ V/m² where it is small."]}, "run_times": {"this_property": ["r²SCAN single point with electric field gradients (8 atoms, 4,375 k-points): 16 s on 16 vCPUs (AMD EPYC).", "r²SCAN single point with electric field gradients (8 atoms, 2,400 k-points): 42 s on 4 vCPUs (AMD EPYC).", "r²SCAN single point (8 atoms, 900 k-points): 27 s on 4 vCPUs (AMD EPYC).", "Together these used 8.9 vCPU-minutes."]}}